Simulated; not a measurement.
{"formula": "La2OTe2", "space_group": "Ibam", "property": "Seebeck coefficient against doping and temperature", "of": {"carriers": "electrons"}, "method": {"name": "Boltzmann equation at a constant relaxation time, on r²SCAN's bands with spin–orbit coupling and without rVV10", "program": "The DFT code and BoltzTraP2 26.3.1", "known_error": "In our tests on 18 doped crystals with gaps under 1 eV in r²SCAN, it missed 76 measured coefficients by 24 μV/K in the median, and nine in ten by under 100."}, "notes": ["BoltzTraP2 interpolated the bands from 143 k-points that symmetry leaves distinct, and misses further points near the edges by about 1 meV.", "The undoped values hang on the gap, and the coefficient above all on the assumption that electrons and holes have the same relaxation time. At 300 K they hold only for a perfect crystal, since a real one's defects can outnumber so few carriers.", "Each mass is that of one parabolic band with as many electrons and the same conductivity or Seebeck coefficient. Those are of the electrons alone, and count the undoped crystal's own among them.", "The values without an axis are for grains of all orientations side by side.", "While one sign of carrier conducts, the coefficient depends on how the relaxation time changes with energy, and not on its length. The second set of values has scattering in proportion to the density of states, which in doped crystals missed measurements by more, nearly always falling short, and sometimes had the wrong sign.", "The highest power factor is sought among the dopings of 10¹⁷ to 10²¹ per cm³ that give the coefficient the carriers' own sign, and leave the Fermi level within 0.5 eV of the gap.", "Doping only moves the Fermi level in the static crystal's bands, which is crude at 10²¹ per cm³. Phonon drag and polarons are left out, and whether the crystal can be so doped or so heated isn't calculated.", "The remaining notes are on the crystal's structure and ground state.", "Without spin–orbit coupling, a narrow gap in r²SCAN+rVV10 of a compound of Sb, Te, Hg or Tl can be too wide as well as too narrow.", "With spin–orbit coupling a gap in r²SCAN+rVV10 is usually too narrow, so it needn't be nearer the real one than the gap without."], "caution": "Some of these results are doubtful; see the notes after them.", "values": {"net_doping_per_cm3": [1e+18, 1e+19, 1e+20, 1e+21], "seebeck_coefficient_microvolt_per_K": {"300 K": [-379, -192, -59, null], "600 K": [-296, -274, -111, null], "900 K": [-95, -252, -151, null]}, "seebeck_coefficient_with_scattering_by_density_of_states_microvolt_per_K": {"300 K": [-328, -147, -34, null], "600 K": [-295, -224, -70, null], "900 K": [-153, -225, -102, null]}, "seebeck_coefficient_by_axis_microvolt_per_K": {"a": {"300 K": [-379, -191, -59, null], "600 K": [-235, -273, -111, null], "900 K": [-11, -222, -152, null]}, "b": {"300 K": [-380, -193, -60, null], "600 K": [-383, -277, -112, null], "900 K": [-234, -291, -152, null]}, "c": {"300 K": [-379, -191, -58, null], "600 K": [-262, -272, -110, null], "900 K": [-51, -236, -150, null]}}, "conductivity_over_relaxation_time_1e18_per_ohm_m_s": {"300 K": [0.071, 0.7, 6.3, null], "600 K": [0.1, 0.66, 6.1, null], "900 K": [0.45, 0.77, 5.9, null]}, "conductivity_over_relaxation_time_by_axis_1e18_per_ohm_m_s": {"a": {"300 K": [0.039, 0.38, 3.4, null], "600 K": [0.058, 0.36, 3.3, null], "900 K": [0.29, 0.44, 3.2, null]}, "b": {"300 K": [0.075, 0.74, 6.8, null], "600 K": [0.097, 0.71, 6.7, null], "900 K": [0.38, 0.8, 6.4, null]}, "c": {"300 K": [0.099, 0.97, 8.7, null], "600 K": [0.14, 0.92, 8.4, null], "900 K": [0.67, 1.1, 8.1, null]}}, "undoped_seebeck_coefficient_microvolt_per_K": {"300 K": -37, "600 K": -49, "900 K": -56}, "undoped_seebeck_coefficient_with_scattering_by_density_of_states_microvolt_per_K": {"300 K": -130, "600 K": -125, "900 K": -128}, "undoped_seebeck_coefficient_by_axis_microvolt_per_K": {"a": {"300 K": 145, "600 K": 57, "900 K": 31}, "b": {"300 K": -404, "600 K": -258, "900 K": -209}, "c": {"300 K": 59, "600 K": 13, "900 K": -11}}, "undoped_conductivity_over_relaxation_time_1e18_per_ohm_m_s": {"300 K": 0.00066, "600 K": 0.071, "900 K": 0.43}, "undoped_conductivity_over_relaxation_time_by_axis_1e18_per_ohm_m_s": {"a": {"300 K": 0.00046, "600 K": 0.047, "900 K": 0.28}, "b": {"300 K": 0.0005, "600 K": 0.056, "900 K": 0.36}, "c": {"300 K": 0.001, "600 K": 0.11, "900 K": 0.66}}, "undoped_carriers_of_each_sign_per_cm3": {"300 K": 4900000000000000.0, "600 K": 5.9e+17, "900 K": 4.1e+18}, "fermi_level_above_the_conduction_band_bottom_eV": {"300 K": [-0.05, 0.02, 0.17, null], "600 K": [-0.14, -0.03, 0.16, null], "900 K": [-0.16, -0.09, 0.14, null]}, "conductivity_mass_in_electron_masses": {"300 K": [0.4, 0.4, 0.45, null], "600 K": [0.42, 0.43, 0.46, null], "900 K": [0.45, 0.45, 0.48, null]}, "seebeck_mass_in_electron_masses": {"300 K": [0.41, 0.41, 0.43, null], "600 K": [0.42, 0.42, 0.44, null], "900 K": [0.43, 0.43, 0.45, null]}, "highest_power_factor_over_relaxation_time_1e10_W_per_m_K2_s": {"300 K": 2.8, "600 K": 7.7, "900 K": 14}, "doping_at_that_power_factor_per_cm3": {"300 K": 2e+19, "600 K": 7e+19, "900 K": 1e+20}, "seebeck_coefficient_at_that_power_factor_microvolt_per_K": {"300 K": -130, "600 K": -134, "900 K": -134}, "gap_of_these_bands_eV": 0.38}, "structure": {"cell": {"a": 6.837, "b": 12.998, "c": 6.313}, "sites": [["La", "8j", 0.1872, 0.0998, 0], ["O", "4a", 0, 0, 0.25], ["Te", "8j", 0.1719, 0.3521, 0]], "relaxed_in": "r²SCAN+rVV10", "starting_structure": "a calculated one from the Alexandria database"}, "ground_state": {"method": "r²SCAN+rVV10", "program": "dft", "energy_above_hull_meV_per_atom": 45, "magnetic_order": "none"}, "notes_on_the_results": {"notes": ["The undoped crystal's own electrons and holes change the coefficient by 10 μV/K or more up to 10¹⁸ per cm³ at 600 K and up to 10¹⁹ at 900 K, and the second set's often at heavier doping and lower temperature too. Those values hang on the gap, and on giving electrons and holes the same relaxation time. r²SCAN usually makes a gap too narrow. HSE06 gives these bands a gap of 0.59 eV.", "The bands have a gap of 0.38 eV, against a gap of 0.59 eV without spin–orbit coupling. r²SCAN puts empty f bands too low and filled ones too high, so these results would be unreliable if the narrow f bands of La lay near a band edge, which this calculation doesn't tell.", "Within 0.3 eV of their bottom, the conduction bands have minima at the zone-boundary point k = (0, 1, 0) (one valley). Here k is in the reciprocal axes of the conventional cell. Valleys with a barrier of under 15 meV between them count as one.", "A null Seebeck coefficient at one doping is where the Fermi level would lie over 0.5 eV beyond the gap, which wasn't calculated."]}, "run_times": {"this_property": ["r²SCAN single point, 2 runs (10 atoms): 8 s (32 k-points) and 15 s (128 k-points) on 4 vCPUs (AMD EPYC).", "r²SCAN single point with band energies (10 atoms, 75 k-points, bands at 95 k-points): 11 s on 16 vCPUs (AMD EPYC).", "r²SCAN single point with band energies (10 atoms, 75 k-points, bands at 8 k-points): 12 s on 4 vCPUs (AMD EPYC).", "r²SCAN+SOC single point with band energies, 3 runs (10 atoms, 75 k-points): from 32 s (bands at 30 k-points) to 55 s (bands at 83 k-points) on 16 vCPUs (Intel Xeon), summing to 2.1 min.", "BoltzTraP2, band interpolation and Boltzmann transport (10 atoms, 5 bands, 143 irreducible k-points): 4 s on 4 vCPUs (AMD EPYC).", "BoltzTraP2, band interpolation and search for valleys (10 atoms, 5 bands, 143 irreducible k-points): 3 s on 4 vCPUs (AMD EPYC).", "Together these used 40 vCPU-minutes."]}}